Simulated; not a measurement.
{"formula": "CaBi(BO3)2", "space_group": "R-3", "property": "electric field gradients and quadrupole couplings", "method": {"name": "r²SCAN", "program": "dft", "known_error": "In our tests on 74 crystals, none a known magnet or with a U, 83 quadrupole couplings lay typically 10% from the measured ones, but small ones can be far off, and in four salts with nearly degenerate d orbitals Fe's Mössbauer splittings were mostly 1.6 to 3 times too large."}, "notes": ["The gradients are for atoms at rest. Vzz is the tensor's principal value of largest size. A coupling is the size of eQVzz/h, for the isotope's tabulated quadrupole moment Q (Stone, IAEA, INDC(NDS)-0833, 2021, and for Bi arXiv:2503.19488). The gradients are calculated with harder PAW data than usual, which can change the gradients at elements other than Bi by about a tenth.", "Spin–orbit coupling is left out, which can move the gradients at and beside Bi. In our tests it moved some heavy elements' by next to nothing, and Bi's in Bi₂Se₃ by over half.", "The gradients are those of the magnetic state, whose order, uneven filling of the orbitals or slight distortion can give a site a gradient or an asymmetry that the structure's symmetry forbids. Where it makes a site's atoms differ, the largest is given. An NQR line leaves out the hyperfine field of that order, which would split it.", "The remaining notes are on the crystal's structure and ground state.", "r²SCAN can choose the wrong magnetic order, or give one to a crystal that really has none."], "caution": "Some of these results are doubtful; see the notes after them.", "structure": {"cell": {"a": 5.021, "c": 16.737}, "sites": [["Ca", "3a", 0, 0, 0], ["Bi", "3b", 0, 0, 0.5], ["B", "6c", 0, 0, 0.2445], ["O", "18f", 0.0023, 0.2752, 0.246]], "relaxed_in": "r²SCAN", "starting_structure": "a calculated one from the Alexandria database"}, "values": {"sites": {"Ca": {"Vzz_1e21_V_per_m2": -2.14, "asymmetry": 0.0, "isotope": "43Ca", "quadrupole_coupling_size_MHz": 2.11, "highest_NQR_line_MHz": 0.452}, "Bi": {"Vzz_1e21_V_per_m2": -2.57, "asymmetry": 0.0, "Vzz_axis": "along c", "isotope": "209Bi", "quadrupole_coupling_size_MHz": 26.2, "highest_NQR_line_MHz": 4.37}, "B": {"Vzz_1e21_V_per_m2": 3.11, "asymmetry": 0.0, "isotope": "11B", "quadrupole_coupling_size_MHz": 3.05, "highest_NQR_line_MHz": 1.52}, "O": {"Vzz_1e21_V_per_m2": -6.61, "asymmetry": 0.95, "isotope": "17O", "quadrupole_coupling_size_MHz": 4.09, "highest_NQR_line_MHz": 1.09}}}, "ground_state": {"method": "r²SCAN", "program": "dft", "energy_above_hull_meV_per_atom": 45, "magnetic_order": "ferromagnetic", "kind_of_order_is_decided_in_this_method": false}, "notes_on_the_results": {"notes": ["By Löwdin's projections, Bi's p orbital along the axis of Vzz holds 0.51 electrons, and the two across it 0.49 each on average. These counts move charge from anions to cations, so they compare only between sites with like neighbours, and to about 0.03 electron. In our tests an imbalance of under 0.2 electron followed the gradient poorly.", "Where the asymmetry is near 1, Vzz's sign and axis say little.", "The remaining notes are on the crystal's structure and ground state.", "The magnetic order is undecided, since no order with opposed spins was tried.", "In r²SCAN, a gap as narrow as this crystal's is often half the real one, or less.", "By the formula's charges, its Bi has a partly filled s shell, so in the real crystal those ions may split into two valences, and have no moments. In our tests the lowest forms of BaBiO₃, SrBiO₃ and BiO₂ had two Bi sites and no moments."]}, "run_times": {"this_property": ["r²SCAN single point with electric field gradients (10 atoms, 320 k-points, spin-polarised, 800 eV cutoff): 48 s on 4 vCPUs (AMD EPYC).", "r²SCAN single point (10 atoms, 320 k-points, spin-polarised): 29 s on 4 vCPUs (AMD EPYC).", "Together these used 5.1 vCPU-minutes."]}}